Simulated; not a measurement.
{"series": "NH3* → NH2* + H* on Rh(111)", "what_changes": "the layer that covers the face", "about": "These values are gathered from the members' own records, and the series may have further members that aren't given here. A pair of members is compared in the methods that have both. The methods disagree on it if two put it in opposite orders, each by more than any stated margin, and it's otherwise too close to tell if one is within that margin. Signs are counted likewise. A percentage is null where the mean size is within the margin. Agreement between methods doesn't show that they're right.", "quantities": [{"quantity": "the top above the free molecule, in eV", "methods_and_checks": ["Plane-wave PAW DFT. rev-vdW-DF2 made the structures and vibrations, from starts that learned potentials proposed, and r²SCAN+rVV10, optB88-vdW and RPBE are single points on those structures. optB88-vdW is close kin to rev-vdW-DF2, so their agreement shows little. RPBE has no dispersion, so it binds large fragments too weakly, to the slab and to each other. A star marks what is adsorbed. Energies are electronic, with no zero-point energy unless they say so. PET-MAD ran with D3 dispersion. A covered cell keeps its whole layer, and no barrier to getting through that is counted. Against 15 barriers of small molecules on Ru, Rh, Ir and NiAl, derived from measurements (three are those of functionals that match molecular beams, one of them RPBE), the mean absolute error was 0.41 eV (46% of the mean size) in rev-vdW-DF2, 0.50 (55%) in r²SCAN+rVV10, 0.35 (39%) in optB88-vdW and 0.16 (18%) in RPBE. On average rev-vdW-DF2 put the 7 from the gas 0.56 eV (77%) too low, the 5 splittings on the surface 0.29 eV (31%) too low and the 3 recombinations 0.28 eV (22%) too high. In rev-vdW-DF2, 29 differences between them of over 0.2 eV (0.87 on average) were 58% off, and 86% had the right sign. So rev-vdW-DF2 missed our pass mark (0.2 eV and 25%, with differences under 50% off and 85% right in sign). RPBE met it. Trends between faces are barely tested. No measured case had a halogen, a precursor or a large ligand, or was on Mo or a silicide. That check is of clean faces. Among spectators only two values were checked, water's binding among O on Ru and CO's barrier to burning among O on Rh (with 0.44 of a layer, against the measured 0.5), and the mean absolute error was 0.18 eV (20% of the mean size) in rev-vdW-DF2, 0.33 (37%) in r²SCAN+rVV10, 0.18 (21%) in optB88-vdW and 0.27 (30%) in RPBE. These are too few for a pass."], "members": [{"member": "none", "rev-vdW-DF2": 0.23, "r²SCAN+rVV10": 0.12, "optB88-vdW": 0.29, "RPBE": 0.93}, {"member": "(Cp)*, 2 in the cell, or 1.3 a nm² (Cp is cyclopentadienyl, C5H5)", "rev-vdW-DF2": 0.34, "r²SCAN+rVV10": 0.27, "optB88-vdW": 0.38, "RPBE": 1.01}, {"member": "acac*, 2 in the cell, or 1.3 a nm² (acac is acetylacetonate, C5H7O2)", "note": "Its own record lists doubts.", "rev-vdW-DF2": 0.13, "r²SCAN+rVV10": 0.05, "optB88-vdW": 0.16, "RPBE": 0.86}, {"member": "hfac*, 2 in the cell, or 1.3 a nm² (hfac is hexafluoroacetylacetonate, C5HO2F6)", "note": "Its own record lists doubts.", "rev-vdW-DF2": 0.08, "r²SCAN+rVV10": -0.02, "optB88-vdW": 0.12, "RPBE": 0.72}, {"member": "(Cp)*, 3 in the cell, or 1.9 a nm² (Cp is cyclopentadienyl, C5H5)", "rev-vdW-DF2": 0.38, "r²SCAN+rVV10": 0.33, "optB88-vdW": 0.41, "RPBE": 1.08}, {"member": "(EtCp)*, 3 in the cell, or 1.9 a nm² (EtCp is ethylcyclopentadienyl, C7H9)", "rev-vdW-DF2": 0.42, "r²SCAN+rVV10": 0.35, "optB88-vdW": 0.45, "RPBE": 1.19}, {"member": "(MeCp)*, 3 in the cell, or 1.9 a nm² (MeCp is methylcyclopentadienyl, C6H7)", "rev-vdW-DF2": 0.41, "r²SCAN+rVV10": 0.37, "optB88-vdW": 0.43, "RPBE": 1.03}, {"member": "acac*, 3 in the cell, or 1.9 a nm² (acac is acetylacetonate, C5H7O2)", "note": "Its own record lists doubts.", "rev-vdW-DF2": 0.22, "r²SCAN+rVV10": 0.16, "optB88-vdW": 0.25, "RPBE": 1.02}, {"member": "CH2CHCH2*, 2 in the cell, or 2.0 a nm²", "rev-vdW-DF2": 0.38, "r²SCAN+rVV10": 0.31, "optB88-vdW": 0.42, "RPBE": 1.04}, {"member": "Me-amd*, 4 in the cell, or 2.5 a nm² (Me-amd is N,N'-dimethylacetamidinate, C4H9N2)", "rev-vdW-DF2": 0.41, "r²SCAN+rVV10": 0.33, "optB88-vdW": 0.42, "RPBE": 1.19}, {"member": "CH2CHCH2*, 3 in the cell, or 3.0 a nm²", "rev-vdW-DF2": 0.44, "r²SCAN+rVV10": 0.36, "optB88-vdW": 0.48, "RPBE": 1.3}, {"member": "PF3*, 3 in the cell, or 3.0 a nm²", "note": "Its own record lists doubts.", "rev-vdW-DF2": 0.14, "r²SCAN+rVV10": 0.04, "optB88-vdW": 0.18, "RPBE": 0.88}, {"member": "Cl*, 4 in the cell, or 4.0 a nm²", "rev-vdW-DF2": 0.32, "r²SCAN+rVV10": 0.2, "optB88-vdW": 0.36, "RPBE": 1.09}, {"member": "N*, 6 in the cell, or 6.0 a nm²", "note": "Its own record lists doubts. ", "rev-vdW-DF2": 0.4, "r²SCAN+rVV10": 0.34, "optB88-vdW": 0.47, "RPBE": 1.12}, {"member": "NH*, 6 in the cell, or 6.0 a nm²", "rev-vdW-DF2": 0.53, "r²SCAN+rVV10": 0.44, "optB88-vdW": 0.56, "RPBE": 1.24}, {"member": "Cl*, 7 in the cell, or 7.0 a nm²", "rev-vdW-DF2": 0.75, "r²SCAN+rVV10": 0.72, "optB88-vdW": 0.77, "RPBE": 1.54}, {"member": "NH*, 8 in the cell, or 7.9 a nm²", "note": "Its own record lists doubts. ", "rev-vdW-DF2": 0.91, "r²SCAN+rVV10": 0.78, "optB88-vdW": 0.98, "RPBE": 1.76}, {"member": "CO*, 10 in the cell, or 9.9 a nm²", "rev-vdW-DF2": 0.44, "r²SCAN+rVV10": 0.32, "optB88-vdW": 0.48, "RPBE": 1.51}, {"member": "F*, 12 in the cell, or 11.9 a nm²", "note": "Its own record lists doubts.", "rev-vdW-DF2": 0.29, "r²SCAN+rVV10": 0.09, "optB88-vdW": 0.36, "RPBE": 1.41}, {"member": "O*, 12 in the cell, or 11.9 a nm²", "rev-vdW-DF2": 0.69, "r²SCAN+rVV10": 0.53, "optB88-vdW": 0.72, "RPBE": 1.39}], "agreement": {"margin": 0.05, "all methods but RPBE": {"on_each_member's_sign": {"agree": 17, "disagree": 0, "too_close_to_tell": 3}, "on_each_pair's_order": {"agree": 143, "disagree": 1, "too_close_to_tell": 46}}, "all methods": {"on_each_member's_sign": {"agree": 17, "disagree": 0, "too_close_to_tell": 3}, "on_each_pair's_order": {"agree": 122, "disagree": 16, "too_close_to_tell": 52}}, "r²SCAN+rVV10 against rev-vdW-DF2": {"on_each_member's_sign": {"agree": 17, "disagree": 0, "too_close_to_tell": 3}, "on_each_pair's_order": {"agree": 148, "disagree": 1, "too_close_to_tell": 41}, "mean_difference": -0.091, "mean_absolute_difference_as_percent_of_the_mean_size": 23.0, "mean_absolute_difference_in_changes_between_members_as_percent_of_their_mean_size": 19.9}, "optB88-vdW against rev-vdW-DF2": {"on_each_member's_sign": {"agree": 20, "disagree": 0}, "on_each_pair's_order": {"agree": 153, "disagree": 0, "too_close_to_tell": 37}, "mean_difference": 0.039, "mean_absolute_difference_as_percent_of_the_mean_size": 9.9, "mean_absolute_difference_in_changes_between_members_as_percent_of_their_mean_size": 8.0}, "RPBE against rev-vdW-DF2": {"on_each_member's_sign": {"agree": 20, "disagree": 0}, "on_each_pair's_order": {"agree": 134, "disagree": 12, "too_close_to_tell": 44}, "mean_difference": 0.77, "mean_absolute_difference_as_percent_of_the_mean_size": 194.7, "mean_absolute_difference_in_changes_between_members_as_percent_of_their_mean_size": 57.8}}}]}